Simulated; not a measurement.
{"property": "how strain changes a hop's barrier", "host": "β-Ga2O3", "formula": "Ga2O3", "defect": "S on a site of O paired with a vacancy of O", "symbol": "S_O–v_O", "method": "Plane-wave PAW DFT, in a supercell of 170 sites with one k-point away from Γ, Gaussian smearing of 0.01 eV and no symmetry, at 0 K and without vibrations, dispersion or spin–orbit coupling. The starts are the lowest form and the highest saddle of the lowest path for long-range travel that a search with elastic bands had found in r²SCAN, without strain and with an older build. That path keeps the vacancy within 4.5 Å of the guest. r²SCAN relaxed the atoms to 0.005 eV/Å without strain, and to 0.01 at each strain of the series. The saddle, to twice those forces, came from a minimum-mode search that tested its curvature and order once but not its ends, and was mostly followed by relaxations across that mode and our own Newton steps along it. HSE06 and PBEsol each moved the atoms again, without strain. Each method has its own lattice and elastic constants, and its cutoff's middle is 570 eV in r²SCAN, 510 eV in HSE06 and 510 eV in PBEsol. Each relaxed cell was searched for lower electronic states. A strained one starts from the unstrained structure and magnetic order, so another form may come lower under strain. Dipoles come from the stress less the perfect supercell's, averaged over the defect's own symmetry. Charged formation energies have Kumagai and Oba's correction, with r²SCAN's static permittivity and its slope in the strain. Their dipoles take the band edge's own slope, in place of the program's estimated offset. A barrier is a plain difference of energies.", "known_error": "This kind missed its check against measurements. The main methods missed five measured migration volumes, all small, by 93% of their mean size on average. Only one was in a host with a gap, germanium, where r²SCAN has the right sign but over twice the size. No saddle's anisotropy was checked. A migration volume can depend on the supercell's size, mostly in oxides and Ge. In r²SCAN a larger supercell changed 13 of 77 migration volumes by over 10% and 0.5 Å³, with a median of 19% among those. Ten of them were among the 32 in oxides, and two among the five in Ge.", "definitions": "Strain and stress are positive in tension. The conventional cell's a lies along x and its b in the plane of x and y, and tensors are listed as xx, yy, zz, yz, xz and xy. The elastic dipole is minus the formation energy's slope in the strain, with the atoms' chemical potentials fixed. The relaxation volume is that energy's slope in the pressure, where 1 Å³ is 6.24 meV/GPa. It's the crystal's change of volume at a fixed number of sites. An atom's listed neighbours are only its nearest, and may leave out bonds that are over about a tenth longer. So these volumes and the series leave out the new site that a vacancy's atom may take elsewhere, which its formation volume and enthalpy would include. A charged defect's values depend on where its electrons go, and have the Fermi level tied to the valence band's top unless they name the conduction band. Where a strain splits either edge, dipoles and slopes take its mean. The barrier is the saddle's energy over the lowest form's, which needn't lie beside it, and leaves out the defect's formation. The migration dipole is the saddle's less the mean over the lowest form's orientations, and a positive migration volume means that pressure raises the barrier. Under biaxial strain the crystal is a film on the named plane with a free face, and under uniaxial stress a bar along the named direction with free sides, both by linear elasticity.", "notes": ["This charge needn't be the stable one at a given Fermi level.", "The series changes the barrier by more than the margin at which the search met another form and another path's top. No such rival was strained, so at the larger strains this needn't be the barrier to travel.", "Without strain, one such path runs only along one line, or any equivalent one, and the search found none as low that spreads further."], "host_crystal": {"space_group": "C2/m", "a_b_c_Å": {"r²SCAN": [12.256, 3.04, 5.809], "HSE06": [12.279, 3.042, 5.808], "PBEsol": [12.279, 3.047, 5.81]}, "β_in_r²SCAN_degrees": 103.8, "volume_per_atom_Å3": {"r²SCAN": 10.51, "HSE06": 10.53, "PBEsol": 10.56}, "bulk_modulus_GPa": {"r²SCAN": 181, "HSE06": 181, "PBEsol": 168}, "elastic_constants_in_r²SCAN_GPa": {"C11": 243, "C12": 126, "C13": 138, "C15": -20, "C22": 355, "C23": 84, "C25": 13, "C33": 355, "C35": 9, "C44": 55, "C46": 19, "C55": 74, "C66": 99}, "band_gap_eV": {"r²SCAN": 3.02, "HSE06": 4.19, "PBEsol": 2.23}, "gap_under_pressure_meV_per_GPa": {"r²SCAN": 45.0, "HSE06": 46.3, "PBEsol": 45.6}}, "lowest_form": {"charge": 2, "net_spin_μB": 0, "structure_in_r²SCAN": {"point_group_within_0.1_Å": "1", "in_words": "One S has 3 Ga at 2.23 to 2.32 Å, and lies 0.55 Å from a site of O, which in the perfect crystal has 3 neighbours at a mean 1.91 Å. One Ga lies between the sites, with 3 O at 1.79 to 1.80 Å and 1 O at 2.06 Å. A site of Ga, which in the perfect crystal has 4 neighbours at a mean 1.84 Å, is empty, with 3 O at 1.85 to 1.93 Å from its middle. A site of O, which in the perfect crystal has 4 neighbours at a mean 2.01 Å, is empty, with 3 Ga at 2.22 to 2.34 Å from its middle. The host's other largest moves are O by 0.37 Å.", "nearest_atoms_Å": ["Ga 1.54 0.33 -0.59", "S -1.63 -1.04 -0.59", "O 0.39 0.36 -1.96", "O 1.68 1.89 0.32", "O 1.68 -1.21 0.33", "O 3.60 0.34 -0.64", "Ga -2.75 0.48 0.60", "Ga -2.66 -1.14 -2.57", "Ga -0.82 2.02 2.81", "Ga -2.52 -2.78 0.66", "Ga -0.84 -1.35 2.84"]}, "Bader_charges_and_volumes_in_r²SCAN": "S -0.94 e and 22.0 Å³; Ga +1.93 e and 8.6 Å³; the perfect host's Ga +1.99 e and 7.7 Å³; the perfect host's O -1.33 e and 12.4 Å³", "elastic_dipole_eV": {"r²SCAN": [12.4, 18.1, 24.6, -2.0, -2.8, -2.0], "HSE06": [12.8, 18.4, 24.7, -2.1, -2.6, -2.1], "PBEsol": [10.9, 16.0, 22.4, -1.7, -2.4, -1.7]}, "relaxation_volume_Å3": {"r²SCAN": 15.2, "HSE06": 15.6, "PBEsol": 14.5}, "relaxation_volume_with_the_Fermi_level_at_the_conduction_band_Å3": {"r²SCAN": 29.7, "HSE06": 30.4, "PBEsol": 29.2}}, "saddle": {"charge": 2, "net_spin_μB": 0, "structure_in_r²SCAN": {"point_group_within_0.1_Å": "1", "in_words": "One S has 3 Ga at 2.20 to 2.30 Å, and lies 0.43 Å from a site of O, which in the perfect crystal has 3 neighbours at a mean 1.91 Å. One O lies between the sites, with 2 Ga at 1.90 to 1.96 Å. A site of O, which in the perfect crystal has 3 neighbours at a mean 1.91 Å, is empty, with 1 Ga at 1.75 Å and 2 Ga at 2.22 to 2.27 Å from its middle. A site of O, which in the perfect crystal has 3 neighbours at a mean 1.91 Å, is empty, with 1 Ga at 1.81 Å and 2 Ga at 2.22 to 2.27 Å from its middle. The host's other largest moves are Ga by 0.39 Å, Ga by 0.36 Å, Ga by 0.33 Å and Ga by 0.30 Å.", "nearest_atoms_Å": ["O 0.22 0.82 -0.06", "S -0.59 -1.78 0.38", "Ga -1.20 1.14 -1.28", "Ga 1.52 -0.15 1.02", "Ga -1.56 -1.82 -1.59", "Ga 1.77 1.45 -2.11", "Ga -1.41 2.94 1.83", "Ga -1.48 -0.38 1.97", "Ga 1.82 -2.00 -2.19", "Ga -1.38 -3.48 1.72"]}, "Bader_charges_and_volumes_in_r²SCAN": "S -0.99 e and 20.0 Å³; O -1.33 e and 14.4 Å³", "elastic_dipole_eV": {"r²SCAN": [-3.6, 17.5, 27.9, 0.3, -5.6, 4.9], "HSE06": [-3.2, 17.5, 29.0, 0.5, -5.8, 5.1], "PBEsol": [-4.0, 15.5, 25.3, 0.2, -5.1, 4.4]}, "relaxation_volume_Å3": {"r²SCAN": 9.5, "HSE06": 10.1, "PBEsol": 8.5}, "relaxation_volume_with_the_Fermi_level_at_the_conduction_band_Å3": {"r²SCAN": 23.9, "HSE06": 24.9, "PBEsol": 23.1}}, "hop": {"largest_moves_between_its_ends": "O by (-2.5, 1.6, 1.3) Å, Ga by (0.4, -0.1, 1.1) Å and Ga by (0.4, 0.0, 0.9) Å", "barrier_eV": {"r²SCAN": 1.99, "HSE06": 2.08, "PBEsol": 1.88}, "migration_dipole_eV": {"r²SCAN": [-16.0, -0.7, 3.3, 0.3, -2.8, 4.9], "HSE06": [-16.1, -0.9, 4.3, 0.5, -3.1, 5.1], "PBEsol": [-14.9, -0.6, 2.9, 0.2, -2.7, 4.4]}, "migration_volume_Å3": {"r²SCAN": -5.8, "HSE06": -5.5, "PBEsol": -6.0}, "slopes_of_the_barrier": {"meV_per_%_of_biaxial_strain": {"(0 0 1)": {"r²SCAN": 192, "HSE06": 200, "PBEsol": 178}}, "meV_per_%_of_strain_under_uniaxial_stress": {"[1 0 0]": {"r²SCAN": 179, "HSE06": 182, "PBEsol": 167}}}, "classical_rates_with_an_assumed_prefactor_of_1e13_per_s": {"at_400_°C": {"log10_of_hops_per_s": {"r²SCAN": -1.9, "HSE06": -2.6, "PBEsol": -1.1}, "factor_at_1_GPa_of_pressure": {"r²SCAN": 1.9, "HSE06": 1.8, "PBEsol": 1.9}, "range_of_the_methods_in_decades": 1.5}, "at_1000_°C": {"log10_of_hops_per_s": {"r²SCAN": 5.1, "HSE06": 4.8, "PBEsol": 5.6}, "factor_at_1_GPa_of_pressure": {"r²SCAN": 1.4, "HSE06": 1.4, "PBEsol": 1.4}, "range_of_the_methods_in_decades": 0.8}}}, "agreement_of_the_methods": "Each of the defect's volumes and slopes has 3 methods. Of the 7 that aren't close to zero, they agree on every sign, and their range is a median 8% of the largest size.", "series_in_r²SCAN": {"hydrostatic_pressure": {"volume_change_%": [-1.5, 0.0, 1.5], "pressure_GPa": [2.8, 0.0, -2.63], "lowest_form": {"mean_distance_from_S_to_its_3_nearest_Ga_Å": [2.254, 2.263, 2.273], "mean_distance_from_an_empty_site_of_O_to_its_neighbours_less_any_that_has_left_its_site_Å": [2.27, 2.287, 2.305]}, "saddle": {"mean_distance_from_S_to_its_3_nearest_Ga_Å": [2.261, 2.268, 2.275], "mean_distance_from_an_empty_site_of_O_to_its_neighbours_less_any_that_has_left_its_site_Å": [2.072, 2.088, 2.104]}, "barrier_eV": [1.892, 1.993, 2.088]}, "biaxial_strain_on_(0 0 1)": {"strain_%": [-2.0, -1.0, 0.0, 1.0, 2.0], "stress_GPa": [-6.97, -3.54, 0.0, 3.55, 7.05], "volume_change_per_unit_strain": 1.37, "lowest_form": {"mean_distance_from_S_to_its_3_nearest_Ga_Å": [2.254, 2.259, 2.263, 2.269, 2.275], "mean_distance_from_an_empty_site_of_O_to_its_neighbours_less_any_that_has_left_its_site_Å": [2.251, 2.269, 2.287, 2.305, 2.325]}, "saddle": {"mean_distance_from_S_to_its_3_nearest_Ga_Å": [2.266, 2.268, 2.268, 2.267, 2.267], "mean_distance_from_an_empty_site_of_O_to_its_neighbours_less_any_that_has_left_its_site_Å": [2.087, 2.087, 2.088, 2.09, 2.091]}, "barrier_eV": [1.637, 1.807, 1.993, 2.19, 2.393]}, "uniaxial_stress_along_[1 0 0]": {"strain_%": [-1.0, 0.0, 1.0], "stress_GPa": [-1.54, 0.0, 1.56], "volume_change_per_unit_strain": 0.38, "lowest_form": {"mean_distance_from_S_to_its_3_nearest_Ga_Å": [2.265, 2.263, 2.262], "mean_distance_from_an_empty_site_of_O_to_its_neighbours_less_any_that_has_left_its_site_Å": [2.283, 2.287, 2.291]}, "saddle": {"mean_distance_from_S_to_its_3_nearest_Ga_Å": [2.271, 2.268, 2.264], "mean_distance_from_an_empty_site_of_O_to_its_neighbours_less_any_that_has_left_its_site_Å": [2.096, 2.088, 2.079]}, "barrier_eV": [1.815, 1.993, 2.173]}}, "run_times": ["r²SCAN relaxation and search for lower states of the perfect supercell, in the DFT code (170 atoms): 139 s on 8 vCPUs (AMD EPYC).", "r²SCAN relaxation and search for lower states, in the DFT code (169 atoms): 188 s on 8 vCPUs (AMD EPYC).", "r²SCAN relaxations and searches for lower states under strain of the perfect supercell, in the DFT code, 3 runs (170 atoms): 254 to 506 s each on 8 vCPUs (AMD EPYC).", "r²SCAN relaxations and searches for lower states under strain, in the DFT code (169 atoms): 1,005 s on 8 vCPUs (AMD EPYC).", "r²SCAN saddle search and search for lower states, in the DFT code (169 atoms): 1,977 s on 8 vCPUs (Intel Xeon).", "r²SCAN saddle searches and searches for lower states under strain, in the DFT code (169 atoms): 3,996 s on 8 vCPUs (Intel Xeon).", "HSE06 relaxation and search for lower states of the perfect supercell, in the DFT code (170 atoms): 29 s on one H200.", "HSE06 relaxation and search for lower states, in the DFT code (169 atoms): 1,828 s on 16 vCPUs (AMD EPYC 9755).", "HSE06 saddle search and search for lower states, in the DFT code (169 atoms): 1,092 s on 16 vCPUs (Intel Xeon).", "PBEsol relaxation and search for lower states of the perfect supercell, in the DFT code (170 atoms): 99 s on 8 vCPUs (AMD EPYC).", "PBEsol relaxation and search for lower states, in the DFT code (169 atoms): 218 s on 8 vCPUs (Intel Xeon).", "PBEsol saddle search and search for lower states, in the DFT code (169 atoms): 165 s on 8 vCPUs (AMD EPYC)."]}